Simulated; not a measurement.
{"formula": "Tl3Cu2CrF9", "space_group": "C2/m", "property": "Bader charges", "method": {"name": "r²SCAN+U (U = 3 eV on Cu and 1 eV on Cr), with Bader's analysis of the density", "program": "our DFT code", "known_error": "In our tests on over 100 crystals, our DFT code's and VASP's mean charges of an element differed by 0.01 e in the median, and by about 0.3 e at most, in perchlorates, where our DFT code's match a calculation with all the electrons."}, "notes": ["A Bader charge is not an oxidation state: in a salt it's usually smaller, and in an alloy it also counts how the atoms share the space.", "Our own script averages the atoms' charges, and gives any maximum of the density on a bond between two like atoms of a non-metal or metalloid to those atoms.", "Electrons between the atoms, as in an electride, count as an atom's unless the density has a maximum there.", "The values leave out spin–orbit coupling.", "The remaining notes are on the crystal's structure and ground state.", "r²SCAN+U can choose the wrong magnetic order, or give one to a crystal that really has none."], "caution": "The crystal's structure or ground state is in some doubt; see the notes after the results.", "values": {"mean_charges_e": {"Tl": 0.89, "Cu": 1.14, "Cr": 2.04, "F": -0.78}, "mean_basin_volumes_Å3": {"Tl": 25.0, "Cu": 10.6, "Cr": 7.5, "F": 12.8}}, "structure": {"cell": {"a": 10.697, "b": 5.654, "c": 7.269, "beta": 96.59}, "sites": [["Tl", "2a", 0, 0, 0], ["Tl", "4i", 0.3315, 0, 0.685], ["Cu", "4i", 0.3393, 0, 0.16], ["Cr", "2c", 0, 0, 0.5], ["F", "2b", 0, 0.5, 0], ["F", "4e", 0.25, 0.25, 0], ["F", "4i", 0.1394, 0, 0.3571], ["F", "8j", 0.082, 0.2425, 0.6585]], "relaxed_in": "r²SCAN+U (U = 3 eV on Cu and 1 eV on Cr)", "starting_structure": "a calculated one from the Alexandria database"}, "ground_state": {"method": "r²SCAN+U", "program": "our DFT code", "energy_above_hull_meV_per_atom": 31, "magnetic_order": "ferromagnetic", "kind_of_order_is_decided_in_this_method": false}, "notes_on_the_results": {"notes": ["The remaining notes are on the crystal's structure and ground state.", "The crystal's relaxation began in space group P-3m1 with 15 atoms in the primitive cell, and didn't keep that symmetry.", "The lowest calculated mixture of competing phases rests on the fitted energy of Cu, with which that metal's compounds are usually off by 0.1 eV for each of its atoms, and seldom by over 0.3. Alloys and other metal-rich compounds of Cu are left out in r²SCAN+U, and one of them might lower the mixture.", "The magnetic order is undecided, since the lowest states are too close to rank with confidence.", "The crystal comes out as a metal with its U, which suits insulators: a U favours moments, and an order of charges or orbitals that would open a gap can be missed."]}, "run_times": {"this_property": ["Our DFT code, r²SCAN+U single point with Bader charges (15 atoms, 480 k-points, spin-polarised): 2.2 min on 16 vCPUs (Intel Xeon)."]}}